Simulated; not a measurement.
{"formula": "Mn3(NH3)2(C4O4N3)2·2H2O", "space_group": "P2_1/c", "property": "a calculation that gave no result", "of": {"calculation": "magnetocrystalline anisotropy", "settings": {"functional": "r2SCAN", "self-consistent": false}}, "method": {"name": "magnetocrystalline anisotropy, for the crystal as relaxed in r²SCAN+rVV10", "program": "dft"}, "notes": ["The remaining notes are on the crystal's structure and ground state.", "Without a U, the gap in r²SCAN+rVV10 of a compound with moments on an open d shell can be several times too narrow.", "r²SCAN+rVV10 can choose the wrong magnetic order, or give one to a crystal that really has none."], "caution": "The crystal's structure or ground state is in some doubt; see the notes after the results.", "structure": {"cell": {"a": 11.999, "b": 9.378, "c": 6.931, "beta": 97.44}, "sites": [["Mn", "2a", 0, 0, 0], ["Mn", "4e", 0.3829, 0.0068, 0.6257], ["C", "4e", 0.222, 0.0472, 0.2427], ["C", "4e", 0.2313, 0.6027, 0.6786], ["C", "4e", 0.3083, 0.7138, 0.7194], ["C", "4e", 0.4214, 0.7292, 0.8272], ["O", "4e", 0.1384, 0.1172, 0.1679], ["O", "4e", 0.2956, 0.0975, 0.3737], ["O", "4e", 0.3548, 0.1286, 0.8725], ["O", "4e", 0.4679, 0.6214, 0.9143], ["O", "4e", 0.4671, 0.6494, 0.3302], ["N", "4e", 0.0573, 0.0773, 0.7249], ["N", "4e", 0.1407, 0.6601, 0.5705], ["N", "4e", 0.1582, 0.7021, 0.0475], ["N", "4e", 0.2593, 0.6679, 0.1361], ["H", "4e", -0.0102, 0.1062, 0.6275], ["H", "4e", 0.1004, 0.0019, 0.6597], ["H", "4e", 0.1065, 0.1662, 0.7432], ["H", "4e", 0.3254, 0.2272, 0.8648], ["H", "4e", 0.4157, 0.1299, 0.9821]], "relaxed_in": "r²SCAN+rVV10", "starting_structure": "a measured one from the Crystallography Open Database"}, "ground_state": {"method": "r²SCAN+rVV10", "program": "dft", "energy_above_hull_meV_per_atom": 143, "magnetic_order": "antiferromagnetic", "kind_of_order_is_decided_in_this_method": false}, "notes_on_the_results": {"notes": ["The anisotropy is not settled, since the spins' response to spin–orbit coupling comes out unstable. An unstable response may be the method's fault, or the calculated collinear order may be no minimum.", "The remaining notes are on the crystal's structure and ground state.", "Its volume ends 8% smaller than in the measured structure from which it began.", "The magnetic order is undecided, since the lowest states are too close to rank with confidence.", "The gap depends on the order: in r²SCAN+rVV10 and on the same k-points, another state, with a net moment of 5.0 μB per formula unit, has a gap that is 0.06 eV narrower."]}, "run_times": {"this_calculation": ["r²SCAN single point with force-theorem magnetic anisotropy, stopped by an error, 2 runs (78 atoms, 18 k-points, spin-polarised): 3.4 to 3.7 min each on 16 vCPUs (AMD EPYC).", "r²SCAN single point with force-theorem magnetic anisotropy, stopped by an error (78 atoms, 18 k-points, spin-polarised): 4.4 min on 32 vCPUs (AMD EPYC).", "Together these used 4.2 vCPU-hours."]}}